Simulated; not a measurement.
{"formula": "C5H4CdN10", "space_group": "P-1", "property": "refractive index and optical absorption", "method": {"name": "r²SCAN+rVV10 by independent particles, moved to HSE06's gap, without excitons, local fields, phonons or spin–orbit coupling", "program": "dft", "known_error": "In our tests on 54 crystals with direct gaps over 1.2 eV, it missed the refractive index measured below the gap by 3% on average, while Abbe numbers were about a quarter too high, and absorption near the edge was often only half the measured."}, "notes": ["Local fields would lower the index and the absorption most for light polarised perpendicular to its chains.", "The onsets share the error of HSE06's gap. In our tests on 150 semiconductors to which it gave 1 to 4 eV, HSE06 missed the measured gap by 0.3 eV on average, and was up to about 1 eV too narrow in ionic ones.", "Coordinates of k are in the reciprocal axes of the conventional cell.", "The remaining notes are on the crystal's structure and ground state.", "r²SCAN makes azides too stable beside N₂. So an azide can seem stable though the real one would release energy by giving off N₂.", "The gap in r²SCAN+rVV10 is typically 20 to 30% too narrow, by our tests."], "caution": "The crystal's structure or ground state is in some doubt; see the notes after the results.", "structure": {"cell": {"a": 3.58, "b": 11.206, "c": 11.719, "alpha": 73.2, "beta": 80.84, "gamma": 88.84}, "sites": [["Cd", "2i", 0.1639, -0.0034, 0.1381], ["C", "2i", 0.1098, 0.3712, 0.3778], ["C", "2i", 0.0908, 0.2305, 0.2599], ["C", "2i", 0.017, 0.5407, 0.7145], ["C", "2i", 0.0865, 0.5732, 0.8168], ["C", "2i", 0.291, 0.0703, 0.3788], ["N", "2i", 0.0373, 0.6863, 0.8301], ["N", "2i", 0.1641, 0.2566, 0.3625], ["N", "2i", 0.1717, 0.1108, 0.271], ["N", "2i", 0.2922, 0.154, 0.4389], ["N", "2i", 0.2693, 0.8928, 0.9829], ["N", "2i", 0.316, 0.7823, 0.027], ["N", "2i", 0.3743, 0.1277, 0.7696], ["N", "2i", 0.3693, 0.6798, 0.0703], ["N", "2i", 0.4525, 0.2259, 0.6944], ["N", "2i", 0.5345, 0.3198, 0.6224], ["H", "2i", 0.1756, 0.3839, 0.4605], ["H", "2i", 0.0639, 0.4472, 0.708], ["H", "2i", 0.1893, 0.5035, 0.8896], ["H", "2i", 0.3828, 0.9762, 0.4142]], "relaxed_in": "r²SCAN+rVV10", "starting_structure": "a measured one from the Crystallography Open Database"}, "values": {"refractive_index_at_long_wavelengths": 1.88, "electronic_permittivity": 3.55, "refractive_index_at_589_nm": 1.94, "refractive_index_at_589_nm_by_polarisation": {"nearly perpendicular to the bc plane": 1.62, "at 19° from c": 1.8, "at 34° from b": 2.34}, "birefringence_at_long_wavelengths": 0.651, "birefringence_at_589_nm": 0.718, "abbe_number": 21, "onset_of_direct_absorption_at_1_per_μm_eV": 3.68, "onset_above_band_gap_eV": 0.06, "onset_of_direct_absorption_at_10_per_μm_eV": 4.78, "direct_absorption_at_589_nm_per_μm": 0, "efficiency_of_an_ideal_solar_cell_0.5_μm_thick_by_direct_absorption_percent": 0.5}, "ground_state": {"method": "r²SCAN+rVV10", "program": "dft", "energy_above_hull_meV_per_atom": 318, "magnetic_order": "none"}, "notes_on_the_results": {"notes": ["Every transition is moved up by 0.88 eV, which makes the least direct gap 3.62 eV, as in HSE06. That is also its band gap.", "The transition across r²SCAN+rVV10's least direct gap, at the zone-boundary point k = (0, 0.5, 0), is forbidden or nearly so: its Kane energy 2|p|²/m is under 0.01 eV. The first transition at that point whose mean Kane energy is 1 eV or more lies 1.20 eV higher.", "Some polarisation reaches 1 per μm at 3.63 eV, and at 4.12 eV all of them do, a spread of 0.49 eV. The first polarisation lies at 52° from c and the last at 19° from a, 84° apart. In between, the strongest absorption falls back to 1.3 per μm, at 3.90 eV.", "Up to 11 eV, the mean ε₂, smoothed, has peaks of 0.59 at 4.2 eV, 5.4 at 6.1 eV, 5.7 at 6.7 eV and 1.6 at 10.3 eV.", "The remaining notes are on the crystal's structure and ground state.", "The crystal's relaxation moved far from the starting structure.", "Its volume ends 6% smaller than in the measured structure from which it began. The calculation leaves out thermal and zero-point expansion."]}, "run_times": {"this_property": ["HSE06 single point with band energies (40 atoms, 24 k-points, bands at 5 k-points): 45 s on 32 vCPUs (AMD EPYC).", "r²SCAN+rVV10 single point with independent-particle optics, 2 runs (40 atoms, 40 k-points): 28 s (1 k-point for the optics, 58 empty bands) and 7.9 min (104 empty bands) on 16 vCPUs (AMD EPYC).", "Together these used 2.6 vCPU-hours."]}}